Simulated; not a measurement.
{"property": "core-level binding energies and their shifts (XPS)", "surface": "bare monoclinic HfO₂(-111)", "species": "tBuOH (tert-butanol), after a reaction on the surface. It is split into C4H9O (bonded to the surface's Hf) and H (bonded to the surface's O). Within the adsorbate 1 O–H bond opened.", "structure_from": "r²SCAN+rVV10 in our DFT code relaxed it, after a search with a learned potential. That search was for the whole adsorbate and met this product on the way, so other products may lie lower, and the barrier to it wasn't calculated. In that functional it lies at -1.98 eV from the clean slab and the free adsorbate.", "series": ["Core levels of the products of the adsorption of water and the alcohols, ROH, on bare monoclinic HfO₂(-111), changing the group R", "Core levels of the products of the adsorption of tBuOH on bare oxides, changing the oxide", "Core levels of the products of the adsorption of tBuOH on monoclinic HfO₂(-111), changing how the surface is ended"], "slab": "The slab was cut from the bulk crystal, with 3 trilayers, of which the lowest is held. Its back is bare and relaxed. Here its cell has 73 O, 36 Hf, 4 C and 10 H in all, on 1.31 nm², which makes 0.76 of the added species per nm².", "definition": "A binding energy is the energy that takes one electron out of that atom's core shell, with the other electrons relaxed and the nuclei held, as in the main line of an X-ray photoelectron spectrum (XPS). It counts from the clean face's vacuum level, with the substrate's own lines held where they are on the clean face, as spectra are aligned in practice. A measured spectrum counts from the sample's Fermi level, and so lies several eV lower, so it's the distances between the lines here, the substrate's included, that compare with one. A shift is this line less the other, so that a positive one is a higher binding energy. Its initial-state part is the change in the depth of the shell's Kohn–Sham level without a hole, and its final-state part is the rest, which is negative where the hole is better screened. Satellites, multiplets and vibrations are left out.", "method": "Plane-wave PAW DFT in VASP 6.6.1, in r²SCAN, HSE06 and PBEsol, all on that one structure, with a cutoff of 450 eV, real-space projectors, Gaussian smearing of 0.05 eV, the Γ point, and the Coulomb kernel cut off across the vacuum. The PAW files are O, Hf_sv_GW, C and H. Each energy is the difference of two self-consistent total energies, with and without the hole (ΔSCF). The hole is spherical and has no spin, and the rest of the core is frozen. The runs have no spin. The electron leaves the slab. Our own classical correction turns the thin slab, with a hole in every cell, into a thick solid with one hole. It treats the hole as a charge in a layered dielectric (after Komsa and Pasquarello, Phys. Rev. Lett. 110, 095505, 2013), whose permittivity is the slab's own answer to a field in r²SCAN. With a hole the bands' fillings are held, with few or no empty bands, so VASP's warnings of too few bands and of their order are expected. The energy is minimised until a step gains under 3 meV, or for at most 16 steps (twice, if those still gain over 30), in PBEsol from the ground state's orbitals, and then in each other functional from the last one's. That aims at the state which grows out of the ground state, though where the hole pulls an empty level down, electrons can drift into it. Charges are Bader's, from critic2, and count the hole's own. They're only a rough guide to a shift, since a hole makes its atom's basin swell, and the border between two atoms of one element moves easily. So a species' gain of Bader electrons overstates what the hole draws from the slab, most of all where its atom is bonded to the surface. A bond here is a distance within about 0.4 Å of the sum of two covalent radii.", "scale": "The calculation gives only differences, so each functional is made to match one measured line of each element, which no shift depends on: O 1s at 539.9 eV in H2O gas (as given by Ozaki et al., 2016); C 1s at 290.84 eV in CH4 gas (as given by Wang and Chong, 2025); Hf 4f7/2 at 14.2 eV from the Fermi level in hafnium (as given by the X-Ray Data Booklet), with HSE06 made to match r²SCAN on HfCl4 gas instead. ", "known_errors": "Our lab check was on OH, water and small molecules on oxides, half of them on TiO₂. r²SCAN missed 14 measured shifts between two lines of one element in one sample by 0.30 eV on average, or 11% of their mean size (HSE06 by 0.31 eV and PBEsol by 0.29 eV), and by 1.1 at most, and had the right sign in 14 of the 14 of 0.2 eV or more. It missed 4 distances between lines of unlike elements by 0.34 eV on average, or 0.16% (HSE06 by 0.26 eV and PBEsol by 0.53 eV), and by 0.5 at most. That met our own marks. It had no case like this one, with such a species on this sort of substrate, so these values' errors may be larger. A transition metal's own line in a compound is less sure: r²SCAN missed 6 measured shifts of Ti, Cr, Fe and Co between gases by 0.45 eV on average, or 18% (HSE06 by 0.30 eV). The scale of Hf is set in a metallic crystal, and carries over to other materials less well. On such scales r²SCAN's binding energies of gases were off from measurements by -0.1 to +0.1 eV for Sn, -1.2 to -0.3 eV for Ti, -1.1 to -0.3 eV for Cr, +0.3 to +0.4 eV for Fe and +0.2 to +0.9 eV for Co (at most 0.3%), and no other element was tested. A distance between such a line and another element's has that error too, and shifts between like compounds should be surer. On the molecules by which we chose the PAW files, r²SCAN's shifts differed on average from those of all-electron PySCF, whose whole core relaxes, by 0.03 eV for O (2%; 8 molecules; 0.05 eV in the final-state part alone), 0.05 eV for C (1%; 10 molecules; 0.03 eV in the final-state part alone) and 0.04 eV for Hf (2%; 3 molecules; 0.25 eV in the final-state part alone). In tests on a few insulators and semiconductors, a line moved by 0.03 eV on average and 0.16 at most with the holes twice as far apart, at the same coverage (21 holes, in PBEsol); by 0.03 eV on average and 0.10 at most with a thicker slab (9 holes, in PBEsol); by 0.01 eV on average and 0.08 at most with a finer k-mesh (15 holes, in PBEsol); by 0.03 eV on average and 0.13 at most with a cutoff of 600 eV and exact projectors (9 holes, in r²SCAN). Between our thin slabs of one compound, the distance of the substrate's own lines from each other varies by up to about 0.4 eV (0.7 in SrTiO₃). No shift of a surface species from a free molecule was checked against measurements, and such a one also has the error of the face's vacuum level. The lines are for this coverage, and include the field of the species in the other cells. In three PBEsol tests outside metals, a quarter of the coverage moved a line by 0.14 to 0.37 eV, or 14 to 27% of the species' change to the vacuum level. A line also depends on its structure: bonds 0.02 Å shorter moved one molecule's Hf 4f by 0.22 eV.", "substrate": {"about": "Its own lines are of a hole on one atom near the clean slab's middle, which is only 4 Å under its outermost atoms, moved by their initial-state shifts to the mean of that element's atoms there.", "binding_energy_eV": {"Hf 4f7/2": {"r²SCAN": 21.57, "HSE06": 21.54, "PBEsol": 21.24}, "O 1s": {"r²SCAN": 535.48, "HSE06": 535.48, "PBEsol": 535.65}}, "standard_deviation_of_those_atoms'_levels_in_r²SCAN_eV": {"Hf": 0.1, "O": 0.33}, "electronic_permittivity_in_the_slab's_middle_in_r²SCAN": 4.5, "change_of_the_vacuum_level_from_the_clean_face's_in_r²SCAN_eV": -0.46}, "lines": [{"line": "O 1s", "atom": "O1", "which_is": "O in C4H9O, bonded to C, and to Hf of the surface", "atoms_like_it_with_itself": 1, "bond_lengths_ang": {"C": [1.41], "surface Hf": [1.95]}, "height_over_the_clean_face's_outermost_heavy_atom_ang": 0.7, "binding_energy_eV": {"r²SCAN": 535.59, "HSE06": 535.53, "PBEsol": 535.75}, "shifts": [{"from": "the substrate's own line", "eV": {"r²SCAN": 0.11, "HSE06": 0.04, "PBEsol": 0.1}, "initial-state_part_in_r²SCAN_eV": -0.45, "final-state_part_in_r²SCAN_eV": 0.56}, {"from": "free tBuOH's O bonded to H and C", "eV": {"r²SCAN": -2.68, "HSE06": -2.74, "PBEsol": -2.59}, "initial-state_part_in_r²SCAN_eV": -0.17, "final-state_part_in_r²SCAN_eV": -2.51}], "in_r²SCAN": {"bader_charge_without_and_with_the_hole_e": [-1.23, -0.72], "species'_gain_of_bader_electrons_with_the_hole": 0.28, "correction_for_the_hole's_images_already_included_eV": 2.5}}, {"line": "C 1s", "atom": "C2", "which_is": "C in C4H9O, bonded to O and 3 C", "atoms_like_it_with_itself": 1, "bond_lengths_ang": {"O": [1.41], "C": [1.53, 1.53, 1.53]}, "height_over_the_clean_face's_outermost_heavy_atom_ang": 1.9, "binding_energy_eV": {"r²SCAN": 291.48, "HSE06": 291.54, "PBEsol": 291.57}, "shifts": [{"from": "free tBuOH's C bonded to O and 3 C", "eV": {"r²SCAN": -0.72, "HSE06": -0.75, "PBEsol": -0.74}, "initial-state_part_in_r²SCAN_eV": 0.59, "final-state_part_in_r²SCAN_eV": -1.31}], "in_r²SCAN": {"bader_charge_without_and_with_the_hole_e": [0.62, -0.49], "species'_gain_of_bader_electrons_with_the_hole": 0.18, "correction_for_the_hole's_images_already_included_eV": 2.71}}, {"line": "C 1s", "atom": "C3", "which_is": "C in C4H9O, bonded to 3 H and C", "atoms_like_it_with_itself": 3, "bond_lengths_ang": {"H": [1.09, 1.09, 1.09], "C": [1.53]}, "height_over_the_clean_face's_outermost_heavy_atom_ang": 2.8, "binding_energy_eV": {"r²SCAN": 289.95, "HSE06": 289.95, "PBEsol": 289.97}, "shifts": [{"from": "free tBuOH's C bonded to 3 H and C", "eV": {"r²SCAN": -0.53, "HSE06": -0.54, "PBEsol": -0.54}, "initial-state_part_in_r²SCAN_eV": 0.58, "final-state_part_in_r²SCAN_eV": -1.11}], "in_r²SCAN": {"bader_charge_without_and_with_the_hole_e": [0.0, -1.09], "species'_gain_of_bader_electrons_with_the_hole": 0.14, "range_of_the_like_atoms'_initial-state_shifts_from_this_one_eV": [-0.3, 0.12], "correction_for_the_hole's_images_already_included_eV": 2.84}}, {"line": "Hf 4f7/2", "atom": "Hf4", "which_is": "surface Hf bonded to 6 O, and to O of the species", "atoms_like_it_with_itself": 1, "bond_lengths_ang": {"O": [2.1, 2.14, 2.16, 2.18, 2.21, 2.33], "species O": [1.95]}, "height_over_the_clean_face's_outermost_heavy_atom_ang": -1.2, "binding_energy_eV": {"r²SCAN": 21.19, "HSE06": 21.16, "PBEsol": 20.87}, "shifts": [{"from": "the substrate's own line", "eV": {"r²SCAN": -0.38, "HSE06": -0.38, "PBEsol": -0.37}, "initial-state_part_in_r²SCAN_eV": -0.48, "final-state_part_in_r²SCAN_eV": 0.1}], "in_r²SCAN": {"bader_charge_without_and_with_the_hole_e": [2.63, 2.77], "correction_for_the_hole's_images_already_included_eV": 2.31}}, {"line": "O 1s", "atom": "O5", "which_is": "surface O bonded to H and 2 Hf", "atoms_like_it_with_itself": 1, "bond_lengths_ang": {"H": [0.96], "Hf": [2.16, 2.2]}, "height_over_the_clean_face's_outermost_heavy_atom_ang": 0.1, "binding_energy_eV": {"r²SCAN": 537.05, "HSE06": 537.06, "PBEsol": 537.06}, "shifts": [{"from": "the substrate's own line", "eV": {"r²SCAN": 1.57, "HSE06": 1.58, "PBEsol": 1.41}, "initial-state_part_in_r²SCAN_eV": 0.46, "final-state_part_in_r²SCAN_eV": 1.11}], "in_r²SCAN": {"bader_charge_without_and_with_the_hole_e": [-1.31, -0.81], "correction_for_the_hole's_images_already_included_eV": 2.37}}], "agreement_of_the_functionals": {"shifts_whose_sign_they_agree_on": 5, "shifts_whose_sign_they_disagree_on": 0, "other_shifts_within_0.1_eV_of_zero_in_one_or_more": 1, "their_mean_span": "0.07 eV, or 7% of the shifts' mean size"}, "clean_face's_top_atoms'_binding_energies_in_r²SCAN_eV": ["O bonded to 2 Hf, 0.0 Å deep: 534.35", "Hf bonded to 6 O, 1.4 Å deep: 21.67", "O bonded to 3 Hf, 0.5 Å deep: 535.17", "Hf bonded to 7 O, 1.4 Å deep: 21.33", "O bonded to 4 Hf, 2.2 Å deep: 535.37", "O bonded to 3 Hf, 1.0 Å deep: 535.04", "O bonded to 3 Hf, 2.5 Å deep: 535.28"], "structure": {"about": "In Å, with z along the outward normal. The atoms with lines are numbered, and the rest of the species and the slab's nearest atoms follow.", "cell_ang": [[11.87, 0.0, 0.0], [-4.945, 11.033, 0.0], [0.0, 0.0, 23.0]], "atoms": ["O1 0.00 0.00 0.00", "C2 -0.58 0.44 1.21", "C3 -0.73 -0.78 2.12", "Hf4 0.07 -0.26 -1.94", "O5 -1.56 -3.31 -0.61", "C 0.35 1.47 1.83", "C -1.96 1.07 0.95", "H -1.09 -0.49 3.11", "H 0.24 -1.28 2.24", "H -1.44 -1.49 1.70", "H 1.34 1.03 1.98", "H 0.45 2.33 1.16", "H -0.03 1.82 2.79", "H -1.86 1.95 0.32", "H -2.64 0.31 0.53", "H -2.42 1.40 1.89", "H -1.04 -2.71 -0.06", "O -1.93 -0.86 -1.84", "O 1.28 1.28 -2.81", "O 0.46 -2.28 -2.60", "Hf -3.21 -2.45 -1.70", "O -1.13 1.55 -2.10", "Hf -0.42 -4.24 -2.25", "O 2.17 -0.75 -1.43", "O -0.31 -0.37 -4.23", "O -0.94 3.93 -0.71", "Hf -3.08 0.93 -1.90", "O -4.30 -0.63 -1.16", "O -2.21 -3.36 -3.15", "O -3.67 3.04 -1.27", "O -1.68 -5.80 -1.77", "O 2.01 3.10 -1.16", "O -4.32 -4.33 -1.23", "O 1.33 -4.29 -1.15", "Hf 3.14 1.19 -1.62", "Hf 0.15 3.16 -2.17", "Hf 0.82 -2.16 -4.70", "Hf 0.97 1.23 -4.95", "Hf 2.56 -2.72 -1.87", "Hf -2.43 4.86 -1.60"]}, "run_times": ["the ground state of a slab in VASP, in PBEsol and then r²SCAN and then HSE06, with its answer to a field (123 atoms): 2,864 s on 16 vCPUs (Intel Xeon).", "a core hole of a slab in VASP, in PBEsol and then r²SCAN and then HSE06, 5 runs (123 atoms): 1,903 to 3,598 s each on 16 vCPUs (AMD EPYC, Intel Xeon)."]}